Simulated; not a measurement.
{"formula": "Ba2Sb2O5", "space_group": "Pnma", "property": "spin–orbit splittings at the band edges", "method": {"name": "r²SCAN with spin–orbit coupling", "program": "dft", "known_error": "In our tests on 11 semiconductors with no atom heavier than tellurium, r²SCAN's split-off energies were typically 5% under the measured ones (in Carrier and Wei, arXiv:cond-mat/0403409), while its gaps are usually too narrow, and its spin splittings have had only one test against measurement (Sakano et al., arXiv:1205.3005)."}, "notes": ["The bands, and so the gap, were made self-consistent with spin–orbit coupling, with no atom moved.", "The crystal has an inversion, which with time reversal keeps every level twofold, so no band's spins are split.", "Coordinates of k are in the reciprocal axes of the conventional cell.", "The remaining notes are on the crystal's structure and ground state.", "The gap in r²SCAN is typically 20 to 30% too narrow, by our tests."], "caution": "The crystal's structure or ground state is in some doubt; see the notes after the results.", "values": {"r²SCAN_gap_without_the_coupling_eV": 2.81, "r²SCAN_gap_with_the_coupling_eV": 2.81, "valence_top_at": "Γ", "conduction_bottom_at": "near k = (0.08, 0.17, 0)", "valence_spin_splitting_meV": 0, "valence_spin_splitting_coefficient_α_eV_Å": 0, "conduction_spin_splitting_meV": 0, "conduction_spin_splitting_coefficient_α_eV_Å": 0}, "structure": {"cell": {"a": 14.55, "b": 6.387, "c": 8.101}, "sites": [["Ba", "4c", 0.0699, 0.25, 0.1248], ["Ba", "4c", 0.0748, 0.25, 0.6256], ["Sb", "4c", 0.3183, 0.25, 0.386], ["Sb", "4c", 0.3218, 0.25, 0.8672], ["O", "4c", 0.2843, 0.25, 0.6274], ["O", "8d", 0.0891, 0.5264, 0.3703], ["O", "8d", 0.0926, 0.5265, 0.8796]], "relaxed_in": "r²SCAN", "starting_structure": "a calculated one from the Materials Project"}, "ground_state": {"method": "r²SCAN", "program": "dft", "energy_above_hull_meV_per_atom": 0, "magnetic_order": "none"}, "notes_on_the_results": {"notes": ["Without the coupling, neither edge is a threefold level that lies clear of the other bands, so no split-off energy is given.", "The remaining notes are on the crystal's structure and ground state.", "Learned potentials relaxed some other structures of this formula and put them higher, and DFT didn't calculate them, so one may still be lower."]}, "run_times": {"this_property": ["r²SCAN+SOC single point with band energies (36 atoms, 18 k-points, with a search for the band edges over many further k-points): 38 s on 16 vCPUs (AMD EPYC)."]}}